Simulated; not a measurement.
{"formula": "LiTaO3", "space_group": "R3c", "property": "piezoelectric response", "method": {"name": "r²SCAN, from the Berry phases and stresses of strained cells, the Born charges and the vibrations at Γ, at 0 K", "program": "dft", "known_error": "In our tests of r²SCAN on three crystals like wurtzite, d₃₃ was 2 to 20% from the measured one, and a soft crystal's coefficients, or those whose electrons' and atoms' parts largely cancel, can be much further off."}, "notes": ["The coefficients are the independent ones of one domain, in Voigt's notation, with x along a and y in the plane of a and b. e is for a held strain, and d for a free crystal.", "The values leave out spin–orbit coupling.", "The remaining notes are on the crystal's structure and ground state.", "In a wide-gap oxide of Ti, V, Nb, Ta, Mo or W, the gap in r²SCAN is typically 0 to 15% below the measured edge of absorption, by our tests.", "With spin–orbit coupling a gap in r²SCAN is usually too narrow, so it needn't be nearer the real one than the gap without."], "caution": "The crystal's structure or ground state is in some doubt; see the notes after the results.", "structure": {"cell": {"a": 5.137, "c": 13.801}, "sites": [["Li", "6a", 0, 0, 0], ["Ta", "6a", 0, 0, 0.2169], ["O", "18b", 0.0472, 0.3437, 0.2857]], "relaxed_in": "r²SCAN", "starting_structure": "a measured one from the Crystallography Open Database"}, "values": {"largest_longitudinal_e_C_per_m2": 3.78, "largest_longitudinal_d_pC_per_N": 17.6, "largest_shear_d_pC_per_N": 35.3, "size_of_hydrostatic_d_pC_per_N": 3.2, "largest_longitudinal_g_mV_m_per_N": 41.1, "largest_thickness_coupling_k2_percent": 14.3, "largest_shear_thickness_coupling_k2_percent": 26.7, "largest_clamped_film_e31f_C_per_m2": 2.83, "largest_harvesting_figure_GPa": 22.7, "e_C_per_m2": {"e15": 2.93, "e22": 2.09, "e31": 0.03, "e33": 1.67}, "d_pC_per_N": {"d15": 29.1, "d22": 10.0, "d31": -1.9, "d33": 7.0}, "elastic_constants_GPa": {"C11": 241, "C12": 53.7, "C13": 85.1, "C33": 285, "C44": 95.5, "C14": -7.4}}, "measured": ["Measured: C11 233 GPa (298 K).", "Measured: C11 229.8 GPa (single crystal, 298 K, constant field).", "Measured: C11 229.8 GPa (single crystal, 298 K, constant electric field).", "Measured: C12 47 GPa (trigonal, single crystal, constant electric field).", "Measured: C12 47 GPa (single crystal, 298 K).", "Measured: C13 80 GPa (trigonal, single crystal, 293 K, ultrasonic).", "Measured: C13 80 GPa (trigonal, single crystal, constant electric field).", "Measured: C33 271 GPa (single crystal, 298 K, constant electric field).", "Measured: C33 275 GPa (trigonal, single crystal, constant electric field).", "Measured: C33 279.8 GPa (single crystal, constant electric field).", "Measured: C44 96 GPa (single crystal, 298 K, constant electric field).", "Measured: C44 94.3 GPa (trigonal, single crystal, 293 K, ultrasonic).", "Measured: C44 96 GPa.", "Measured: piezoelectric coefficient d15 26 pC/N (trigonal 3m, single crystal).", "Measured: piezoelectric coefficient d15 26.4 pC/N (single crystal).", "Measured: piezoelectric coefficient d15 26 pC/N (corundum, single crystal, 298 K).", "Measured: piezoelectric coefficient d31 -3 pC/N (trigonal (3m), single crystal).", "Measured: piezoelectric coefficient d31 -3 pC/N (corundum, single crystal, 298 K).", "Measured: piezoelectric coefficient d33 8 pC/N (298 K).", "Measured: piezoelectric coefficient d33 9.2 pC/N (trigonal, single crystal, 298 K).", "Measured: piezoelectric coefficient e15 2.72 C/m² (trigonal, single crystal).", "Measured: piezoelectric coefficient e15 2.6 C/m² (trigonal, single crystal).", "Measured: piezoelectric coefficient e31 -0.1 C/m² (single crystal).", "Measured: piezoelectric coefficient e33 1.9 C/m² (trigonal, single crystal)."], "ground_state": {"method": "r²SCAN", "program": "dft", "energy_above_hull_meV_per_atom": 0, "magnetic_order": "none"}, "notes_on_the_results": {"notes": ["The longitudinal e is largest in size along (x, y, z) = (0.00, 0.87, 0.50), at +3.78 C/m². Of that, −0.10 comes from the electrons with the atoms held, and +3.88 from the atoms' shifts, to which the vibration at 145 cm⁻¹ (55% Ta and 45% O, by kinetic energy) gives +2.04.", "A plate's most nearly longitudinal thickness vibration has a coupling k² of up to 14.3%, with the plate's normal along (x, y, z) = (0.00, 0.90, 0.43). Along it, the static permittivity with the cell held is 38.3, and the stiffness against stretching is 263 GPa. A shear thickness vibration's k² is up to 26.7%, with the normal along a.", "In a film that its substrate holds in the plane, the transverse coefficient e₃₁,f, which is the charge on its faces for a stretch in the plane, is up to 2.83 C/m² in size, with the film's normal along (x, y, z) = (0.00, −0.72, 0.69). The harvesting figure e₃₁,f²/ε is up to 22.7 GPa, with the normal along (x, y, z) = (0.00, −0.69, 0.72), where the film's relative permittivity is 39.6.", "In size, the largest longitudinal d is 17.6 pC/N, along (x, y, z) = (0.00, 0.87, 0.49). The largest voltage coefficient g of a plate with electrodes on its faces, which is d over the free crystal's permittivity, both along its normal, is 41.1 mV m/N, along (x, y, z) = (0.00, 0.81, 0.59). The largest shear coefficient of any cut is 35.3 pC/N in size, with the field along a, and the shear in a plane that contains the field. The hydrostatic coefficient, which is the polarisation that an equal pressure on all sides gives, is 3.2 pC/N in size. For a field along the polar axis, in whichever sense gives the larger result, the least of the three principal strain coefficients is −1.9 pC/N.", "The remaining notes are on the crystal's structure and ground state.", "Learned potentials relaxed some other structures of this formula and put them higher, and DFT didn't calculate them, so one may still be lower."]}, "run_times": {"this_property": ["r²SCAN DFPT Γ-point phonons, permittivity and Born charges with their ground state (10 atoms, 108 k-points, 144-point k-mesh for the field's response in a reduced basis): 72 s on 16 vCPUs (AMD EPYC).", "r²SCAN single point with Berry-phase polarisation, 5 runs (10 atoms, 5×5×5 k-mesh): 5 to 9 s each on 4 vCPUs (AMD EPYC), summing to 41 s.", "Together these used 22 vCPU-minutes."]}}